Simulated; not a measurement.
{"formula": "BaMn2Sb2", "space_group": "I4/mmm", "property": "altermagnetism and spin splitting", "method": {"name": "r²SCAN+rVV10", "program": "dft", "known_error": "Its classing of a given order agreed with a second analysis for all 137 antiferromagnets in our tests, so it is as sure as the calculated order and structure."}, "notes": ["In the calculated order, spins are opposed in all of the Mn–Mn pairs at 3.11 Å and in none at 4.40 Å. The real crystal's pattern can be another.", "The values leave out spin–orbit coupling.", "The remaining notes are on the crystal's structure and ground state.", "Without a U, the gap in r²SCAN+rVV10 of a compound with moments on an open d shell can be several times too narrow.", "r²SCAN+rVV10 can choose the wrong magnetic order, or give one to a crystal that really has none."], "values": {"is_altermagnet": false, "largest_spin_moment_within_a_sphere_μB": 4.12}, "measured": ["Measured: ordered moment 3.83 μB (tetragonal ThCr2Si2-type, single crystal, for Mn, 6 K, single-crystal neutron diffraction).", "Measured: ordered moment 3.83 μB (for Mn, at 6 K, by neutron diffraction, on a single crystal)."], "structure": {"cell": {"a": 4.396, "c": 14.269}, "sites": [["Ba", "2a", 0, 0, 0], ["Mn", "4d", 0, 0.5, 0.25], ["Sb", "4e", 0, 0, 0.3643]], "relaxed_in": "r²SCAN+rVV10", "starting_structure": "a calculated one from the Materials Project"}, "ground_state": {"method": "r²SCAN+rVV10", "program": "dft", "energy_above_hull_meV_per_atom": 0, "magnetic_order": "antiferromagnetic"}, "notes_on_the_results": {"notes": ["It isn't an altermagnet, since an inversion takes one spin's atoms to the other's, which makes the two spins' bands the same at every k-point. None of the orders that were searched is one."]}}